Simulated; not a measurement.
{"formula": "HfCu2Ga2", "space_group": "P4/nmm", "property": "orbital make-up of the electronic states", "method": {"name": "r²SCAN, with Löwdin's projections of the states", "program": "our DFT code", "known_error": "In our tests on 61 crystals, our DFT code and VASP agreed within 0.05 eV on a centre and 1 point on a share nine times in ten, but another choice of orbitals often changes a share by 10 to 60% of itself, and typically moves a centre by 0.1 eV, or by 0.3 for an early metal's d and 0.7 for a metal's p."}, "notes": ["Our DFT code projects the states on free atoms' orbitals, made orthogonal by Löwdin's method, and our own script averages over energy, so counts and shares are approximate.", "A shell's centre is the mean energy of the middle 80% of its filled states, over all its element's atoms, and its marks are the means around their 10% and 90% points. Its count includes its share of the bonds, so a formally empty shell has one too.", "Energies are from the Fermi level, and states are counted down to −12 eV, or −17 for Hf 5d, Ga 4s and Ga 4p. A shell may have gaps between its marks, so its centre is a mean and needn't be a level. Weight in a distant band can pull a mark far out, and the centre too.", "Densities of states are of both spins, and are converged to about 5%, except beside narrow peaks and in dips. Those at the Fermi level are averaged over about 0.1 eV, so beside a steep edge they take in its tail.", "The rest of the states lies in shells that aren't named, such as most elements' outer s, or in no orbital, as between the atoms. Most metals' empty p shells aren't projected on, so their neighbours' counts and shares take in part of that weight.", "These states are calculated without spin–orbit coupling, which would split Hf 5d."], "values": {"filled_shells": {"Hf 5d": {"electrons_per_atom": 3.0, "centre_eV": -2.21, "lower_mark_eV": -6.4, "upper_mark_eV": -0.3}, "Cu 3d": {"electrons_per_atom": 9.7, "centre_eV": -3.65, "lower_mark_eV": -4.7, "upper_mark_eV": -2.5}, "Ga 4s": {"electrons_per_atom": 1.1, "centre_eV": -7.17, "lower_mark_eV": -10.1, "upper_mark_eV": -2.3}, "Ga 4p": {"electrons_per_atom": 2.6, "centre_eV": -3.43, "lower_mark_eV": -7.7, "upper_mark_eV": -0.7}}, "states_at_the_fermi_level_per_eV_per_atom": 0.36, "mean_states_per_eV_per_atom_in_ranges_from_the_fermi_level": {"−1.5 to 0 eV": 0.51, "−0.3 to 0 eV": 0.43, "0 to 0.3 eV": 0.36, "0 to 1.5 eV": 0.26}, "shares_at_the_fermi_level_percent": {"Hf 5d": 50, "Ga 4p": 28, "Cu 3d": 13, "Ga 4s": 2, "the rest": 7}, "states_at_the_fermi_level_per_eV_per_atom_of_its_element": {"Hf 5d": 0.89, "Cu 3d": 0.11, "Ga 4s": 0.022, "Ga 4p": 0.26}}, "structure": {"origin_choice": 2, "cell": {"a": 3.826, "c": 10.314}, "sites": [["Hf", "2c", 0.25, 0.25, 0.2472], ["Cu", "2a", 0.75, 0.25, 0], ["Cu", "2c", 0.25, 0.25, 0.6421], ["Ga", "2b", 0.75, 0.25, 0.5], ["Ga", "2c", 0.25, 0.25, 0.8614]], "relaxed_in": "r²SCAN", "starting_structure": "a calculated one from the Alexandria database"}, "ground_state": {"method": "r²SCAN", "program": "our DFT code", "energy_above_hull_meV_per_atom": 83, "magnetic_order": "none"}, "notes_on_the_results": {"notes": ["Within 1.5 eV of the Fermi level the density of states, per eV and atom and averaged over about 0.1 eV, is highest (0.56) at −1.40 eV. Within 1.5 eV of the Fermi level it is lowest (0.15) at +1.45 eV."]}, "run_times": {"this_property": ["Our DFT code, r²SCAN single point with density of states (10 atoms, 324 k-points, 2,023-point k-mesh for the density of states): 43 s on 16 vCPUs (Intel Xeon)."]}}